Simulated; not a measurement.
{"formula": "ZnSnP2", "space_group": "P-4m2", "property": "Mössbauer parameters", "of": {"nucleus": "119Sn"}, "method": {"name": "r²SCAN", "program": "dft", "known_error": "In our tests its isomer shifts missed 27 measured ones by 0.12 mm/s on average, and its splittings were typically a quarter off, and too large for tin(II)."}, "notes": ["The parameters are for atoms at rest. Velocities are for the γ ray of 23.87 keV. The splitting has the sign of eQVzz, for the excited level's tabulated quadrupole moment Q of −132 mb (Stone, IAEA, INDC(NDS)-0833, 2021).", "The isomer shift is against CaSnO₃ or SnO₂, from the density at the nucleus by a straight line that is fitted to the measured shifts of 27 sites. How well it ranks similar crystals hasn't been tested.", "Spin–orbit coupling is left out, which can move the gradients at and beside Sn. In our tests it moved some heavy elements' by next to nothing, and Bi's in Bi₂Se₃ by over half."], "structure": {"cell": {"a": 4.004, "c": 5.634}, "sites": [["Zn", "1a", 0, 0, 0], ["Sn", "1c", 0.5, 0.5, 0.5], ["P", "2g", 0, 0.5, 0.2269]], "relaxed_in": "r²SCAN", "starting_structure": "a calculated one from the Alexandria database"}, "values": {"sites": {"Sn": {"isomer_shift_mm_per_s": 1.64, "quadrupole_splitting_mm_per_s": 0.05, "Vzz_1e21_V_per_m2": -0.62, "asymmetry": 0, "Vzz_axis": "along c"}}}, "ground_state": {"method": "r²SCAN", "program": "dft", "energy_above_hull_meV_per_atom": 0, "magnetic_order": "none"}, "notes_on_the_results": {"notes": ["By Löwdin's projections, Sn's valence shell holds 1.26 s and 2.20 p electrons, of which the p orbital along the axis of Vzz holds 0.73 electrons, and the two across it 0.73 each on average. These counts move charge from anions to cations, so they compare only between sites with like neighbours, and to about 0.03 electron. In our tests an imbalance of under 0.2 electron followed the gradient poorly. In a few test crystals an s electron was worth about +3.6 mm/s of shift, and a p electron −0.4.", "The remaining notes are on the crystal's structure and ground state.", "At its size, the gap in r²SCAN is typically 20 to 40% too narrow, by our tests, and can be under half the real one."]}, "run_times": {"this_property": ["r²SCAN single point with electric field gradients (4 atoms, 400 k-points): 5 s on 4 vCPUs (AMD EPYC).", "r²SCAN single point (4 atoms, 400 k-points): 5 s on 4 vCPUs (AMD EPYC).", "Together these used 40 vCPU-seconds."]}}